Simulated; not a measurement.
{"property": "binding of a point defect to a dislocation", "host": "GaP", "host_structure": "zinc-blende", "dislocation": "90° Shockley partial", "burgers_vector": "1/6⟨112⟩, 2.23 Å long", "line": "⟨110⟩", "glide_plane": "{111}", "core": "P core", "form": "glide set, with the double-period reconstruction", "defect": "Te in place of P", "series": ["Substitutes for P, and its vacancy, at the 90° Shockley partial (P core; double period) in GaP, by defect", "Te in place of P at the dislocations of GaP, by dislocation"], "definition": "The defect's energy in the perfect crystal less that at its best place found at the core, each over the same cell without it, so that a positive value means attraction. The defect is defined by the atoms added and removed, and may take any shape. The main value has the Fermi level at the middle of each method's own gap, and on each side the charge that HSE06 makes stable there, among those found. The cores' own bands keep their filling.", "cell": "A periodic cell of 576 atoms, 15.4 Å long along the line, has two straight dislocations of opposite sign, joined by a ribbon of intrinsic stacking fault. Each lies 19 Å from the nearest other, and the cell was strained to cancel its mean stress, except along the line. The two cores are chemically unlike, and can carry opposite charges, which shifts each one's electrostatic potential. One dislocation takes the defect.", "method": "Plane-wave PAW DFT in our DFT code, at 0 K, with no vibrations or spin–orbit coupling. Every run has a cutoff of 330 eV (the middle of its fade, and below the program's default for many elements) and Gaussian smearing of 0.01 eV. r²SCAN relaxed the structures, at its own lattice. The values in HSE06 and a dielectric-dependent r²SCAN hybrid (10.7% exact exchange, which is 1/ε∞ in r²SCAN) are single points on those. Each supercell's energy follows our DFT code's search for lower electronic states, magnetic ones included. The reference is a perfect supercell of 576 atoms with the same length along the line. Forces are under 0.02 eV/Å, at the k-point (¼, ¼, ¼). Charged cells have Kumagai and Oba's correction, with r²SCAN's static permittivity (a mean of 11.4), and the two cells are aligned by the potential at the atoms farthest from the cores. A charge counts only where our own test finds its carriers bound to the defect, and not spread through the cell or along a core. A carrier that only a hybrid's own relaxation would trap is missed.", "search": "At the core the learned potential PET-MAD made 64 relaxations, from unlike sites and from random leaps. At each charge of the main search another learned potential relaxed 44 starts. DFT relaxed 54 structures: the lowest of those and some sites picked for their strain or bonding, and at other charges its own lowest and some with a bond opened, and some in or beside the form in which the clean core traps a pair of carriers, and some from forms that were found for like defects or in other cells. The perfect crystal was searched likewise, with 5 in DFT.", "known_errors": "This kind of calculation missed its small check against measurements. In Si, r²SCAN binds neutral O 44% and neutral B 90% more strongly than measured, and neutral Au 53% more weakly, though measurements average over sites. A weaker check of sites, mostly against images of nitride alloys, passed with 9 of 10: in eight cases in GaN, AlN and diamond (four from one experiment) r²SCAN puts the solute on the observed side of the core, as its size alone would, and in GaN it picks the dislocation that gathers more Al, but not the one that gathers more Mg. Binding energies in other hosts, and the charge levels, are unchecked. In 15 repeats, a cell with 1.8 times the atoms changed r²SCAN's binding by 0.025 eV (3%) on average, and by up to 0.08 eV (20%) for a charged dopant in GaAs. In 5, a longer line changed it by 0.016 eV (1%) on average. In 29 random cases, two searches from different seeds, one twice as wide and neither with exchanges of atoms, gave main values within 0.05 eV in 25. For a vacancy and an interstitial in SiC they differed by 0.6 and 0.7 eV (19 and 66%). In 6 cases the energy at some charge differed by over 0.1 eV, so the other charges and the levels are less sure. On 67 bindings in 14 semiconductors, r²SCAN in VASP differed by 0.024 eV (2%) on average, and at most by 0.18 eV (43%), for Cu in InP. That leaves out five in which VASP ended in another spin state, and those in which it gave no value. In 58 tests of r²SCAN, PBEsol and RPBE on small cells, these settings gave forces within 0.5% of those at 600 eV with the default cores.", "doubts": ["A charged defect's binding here includes the electrostatic potential of a charged line, which depends on the distance to the other core, and in a real crystal on its screening.", "Some of these results are doubtful; see the notes after them."], "charge": {"at_the_core": -1, "in_the_perfect_crystal": 1}, "binding_energy_eV": {"r²SCAN": 1.0, "HSE06": 0.76, "dielectric-dependent r²SCAN hybrid": 0.94}, "agreement": "All find attraction. They span 0.24 eV, or 27% of their mean size.", "by_charge": {"+1": {"r²SCAN at the core": "4 Ga at 2.67–2.75 Å, 0.0 μB", "r²SCAN in the perfect crystal": "4 Ga at 2.64–2.65 Å, 0.0 μB", "binding_eV": {"r²SCAN": 0.04, "HSE06": 0.01}}, "0": {"r²SCAN at the core": "3 Ga + 1 P at 2.63–2.92 Å, 1.0 μB", "r²SCAN in the perfect crystal": "leaves electrons in a band"}, "−1": {"r²SCAN at the core": "3 Ga + 1 P at 2.57–3.04 Å, 0.0 μB", "r²SCAN in the perfect crystal": "3 Ga at 2.61 Å, 0.0 μB, and metastable, as freeing carriers to a band gains 0.31 eV"}, "−2": {"r²SCAN at the core": "3 Ga + 1 P at 2.56–3.04 Å, 1.0 μB", "r²SCAN in the perfect crystal": "not calculated"}, "−3": {"r²SCAN at the core": "3 Ga + 2 P at 2.60–3.10 Å, 0.0 μB", "r²SCAN in the perfect crystal": "not calculated"}}, "charge_levels": {"about": "Transitions between the charges that count, in eV above the perfect crystal's valence edge, so with no shallow, hydrogen-like ones. HSE06 has only the charges that r²SCAN makes stable, or nearly so, in or near its gap, at the core or in the crystal. The core's are given only within the window in which the clean core stays neutral, as judged by the clean array's bands and by opening a bond to trap two carriers. Here it's narrowed by a deeper trap, which separate runs found by relaxing a guest's charged form without the guest.", "r²SCAN": {"crystal's_gap": 1.85, "in_the_perfect_crystal": "none found", "window": [0.45, 0.92], "at_the_core": {"−1/−3": 0.87}, "binding_eV_with_the_Fermi_level_at_the_window's_ends": [0.05, 1.09]}, "HSE06": {"crystal's_gap": 2.23, "in_the_perfect_crystal": "none found", "window": [0.52, 1.25], "at_the_core": {"+1/−1": 0.74, "−1/−3": 1.18}, "binding_eV_with_the_Fermi_level_at_the_window's_ends": [0.01, 1.16]}}, "by_place": {"about": "r²SCAN's binding at each unlike place that it relaxed, with the charge +1 there and in the perfect crystal. It leaves out 1 where the defect didn't hold that charge or the other dislocation changed, which may be lower.", "columns": ["x from the core's middle (Å)", "y", "the clean site's volume (% over the crystal's)", "nearest atoms", "binding (eV)"], "rows": [[0.2, 3.0, 6.7, "4 Ga at 2.67–2.75 Å", 0.04], [-3.3, 3.0, 3.5, "4 Ga at 2.65–2.75 Å", 0.02], [0.1, 2.9, 6.2, "4 Ga at 2.63–2.79 Å", 0.0], [-8.8, 9.4, 0.2, "4 Ga at 2.64–2.65 Å", 0.0, "between the dislocations"], [3.6, 3.0, 3.1, "4 Ga at 2.67–2.69 Å", -0.01], [2.8, -0.2, 2.4, "1 P + 3 Ga at 2.54–2.86 Å", -0.39], [0.8, -0.3, -1.4, "1 P + 3 Ga at 2.54–2.74 Å", -0.56], [-2.1, -3.5, -6.4, "4 Ga at 2.57–2.62 Å", -0.63]]}, "structures_in_r²SCAN": {"about": "Of the main states. Atoms are given in Å from the guest, with z along the line, and at the core y normal to {111}. The crystal's nearest neighbours are 2.36 Å apart. A Löwdin charge depends on its basis, and suits only a comparison of the two places.", "clean_core": {"period_ang": 7.71, "in_7.71_ang_of_line": {"rings_of_3_4_5_or_7_atoms": {"5": 4, "7": 8}, "atoms_without_their_four_usual_neighbours": {"P bonded to 3 Ga and 1 P": 4}}, "shortest_and_longest_bonds_ang": {"Ga–P": [2.29, 2.49], "P–P": [2.25, 2.25]}, "least_and_greatest_bond_angle_deg": [93, 133]}, "at_the_core": {"ang_from_the_core's_middle": 0.7, "side": "level with its middle", "clean_site's_Voronoi_volume_percent_over_the_crystal's": -1.4, "clean_site's_neighbours": {"Ga": 3, "P": 1}, "electron's_potential_energy_at_the_clean_site_over_the_far_atoms'_eV": -1.02, "nearest_atoms": "3 Ga + 1 P at 2.57–3.04 Å", "ang_off_its_site": 0.71, "host_atoms_that_moved_over_0.3_bonds": 4, "Lowdin_charge_e": 0.25, "moment_added_to_the_cell_muB": 0.0, "charge_correction_eV": 0.07, "atoms": ["Te 0.00 0.00 0.00", "Ga -1.33 0.87 -2.02", "Ga -0.44 -2.56 -0.04", "Ga -1.31 0.83 2.14", "P 2.46 -0.06 1.78", "Ga 3.55 0.72 -0.14", "P -0.65 3.10 1.90", "P 0.57 -3.20 1.95", "P -0.17 -0.03 -3.80", "P -0.74 3.17 -1.99", "P 0.67 -3.21 -1.99", "P -3.49 -0.01 1.76", "Ga 2.76 -2.35 1.84", "P -3.50 0.02 -2.08", "P -2.66 -3.20 -0.11", "P 2.92 3.06 -0.15"]}, "in_the_perfect_crystal": {"nearest_atoms": "4 Ga at 2.64–2.65 Å", "ang_off_its_site": 0.0, "host_atoms_that_moved_over_0.3_bonds": 0, "Lowdin_charge_e": 0.32, "moment_added_to_the_cell_muB": 0.0, "charge_correction_eV": 0.07, "atoms": ["Te 0.00 0.00 0.00", "Ga -1.25 0.88 2.15", "Ga -1.25 0.88 -2.15", "Ga 2.49 0.88 0.00", "Ga 0.00 -2.65 0.00", "P 0.01 -0.01 3.90", "P 0.01 -0.01 -3.90", "P 3.39 -0.01 1.96", "P 3.39 0.00 -1.96", "P 1.13 -3.19 1.96", "P 1.13 -3.19 -1.96", "P 2.25 3.20 0.00", "P -2.27 -3.19 0.00", "P -3.39 0.00 -1.95", "P -3.40 0.00 1.95", "P -1.13 3.20 1.95", "P -1.13 3.20 -1.95"]}}, "notes_on_the_results": {"doubts": ["In r²SCAN the clean cell would itself take up charge at that Fermi level, so the neutral line isn't the true reference there."]}, "run_times": ["r²SCAN relaxation of the host alone in the dipole's cell, with a search for lower electronic states, in our DFT code (576 atoms): 44 s on one H200.", "a search of a defect's sites and shapes, with the learned potential PET-MAD, 2 runs (576 atoms): 137 to 367 s each on 16 vCPUs (AMD EPYC 9755, Intel Xeon).", "r²SCAN relaxation of the defect in the dipole's cell, with a search for lower electronic states, in our DFT code, 54 runs (576 atoms): 47 to 152 s each on one H100.", "relaxations with a learned potential, and not DFT, 9 runs (576 atoms): 5 to 14 s each on one shared H100.", "r²SCAN relaxation of the host after the guest has left, in the dipole's cell, with a search for lower electronic states, in our DFT code, 6 runs (576 atoms): 54 to 374 s each on one H100.", "HSE06 single point of the defect in the dipole's cell, with a search for lower electronic states, in our DFT code, 3 runs (576 atoms): 104 to 115 s each on one H100.", "HSE06 single point of the host alone in the dipole's cell, with a search for lower electronic states, in our DFT code (576 atoms): 79 s on one H200.", "r²SCAN relaxation of carriers that the clean core traps, in the dipole's cell, with a search for lower electronic states, in our DFT code, 2 runs (576 atoms): 50 to 233 s each on one H100.", "HSE06 single point of carriers that the clean core traps, in the dipole's cell, with a search for lower electronic states, in our DFT code (576 atoms): 93 s on one H100.", "dielectric-dependent r²SCAN hybrid single point of the defect in the dipole's cell, with a search for lower electronic states, in our DFT code (576 atoms): 134 s on one H100.", "dielectric-dependent r²SCAN hybrid single point of the host alone in the dipole's cell, with a search for lower electronic states, in our DFT code (576 atoms): 105 s on one H200.", "r²SCAN relaxation of the host alone in the perfect supercell, with a search for lower electronic states, in our DFT code (576 atoms): 35 s on one H200.", "r²SCAN relaxation of the defect in the perfect supercell, with a search for lower electronic states, in our DFT code, 5 runs (576 atoms): 46 to 121 s each on one H100.", "HSE06 single point of the defect in the perfect supercell, with a search for lower electronic states, in our DFT code, 2 runs (576 atoms): 105 to 114 s each on one H100.", "HSE06 single point of the host alone in the perfect supercell, with a search for lower electronic states, in our DFT code (576 atoms): 79 s on one H200.", "dielectric-dependent r²SCAN hybrid single point of the defect in the perfect supercell, with a search for lower electronic states, in our DFT code (576 atoms): 134 s on one H100.", "dielectric-dependent r²SCAN hybrid single point of the host alone in the perfect supercell, with a search for lower electronic states, in our DFT code (576 atoms): 112 s on one H200."]}